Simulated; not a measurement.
{"formula": "Ti5ZnGa4", "space_group": "P4/mmm", "property": "Bader charges", "method": {"name": "r²SCAN, with Bader's analysis of the density", "program": "our DFT code", "known_error": "In our tests on over 100 crystals, our DFT code's and VASP's mean charges of an element differed by 0.01 e in the median, and by about 0.3 e at most, in perchlorates, where our DFT code's match a calculation with all the electrons."}, "notes": ["Sites are numbered by element in the order of the structure's list, and are given only where an element's atoms differ by 0.05 e or more.", "A Bader charge is not an oxidation state: in a salt it's usually smaller, and in an alloy it also counts how the atoms share the space.", "Our own script averages the atoms' charges, and gives any maximum of the density on a bond between two like atoms of a non-metal or metalloid to those atoms.", "Electrons between the atoms, as in an electride, count as an atom's unless the density has a maximum there.", "The remaining notes are on the crystal's structure and ground state.", "A non-collinear magnetic order, of which none was calculated, may be lower.", "r²SCAN can give a metal moments that are too large, or that the real one lacks, and can choose the wrong order."], "caution": "The crystal's structure or ground state is in some doubt; see the notes after the results.", "values": {"mean_charges_e": {"Ti": 0.97, "Zn": -0.99, "Ga": -0.97}, "charges_of_unlike_sites_e": {"Ti1": 0.95, "Ti2": 0.95, "Ti3": 1.01}, "mean_basin_volumes_Å3": {"Ti": 12.0, "Zn": 18.4, "Ga": 19.1}}, "structure": {"cell": {"a": 2.796, "c": 19.777}, "sites": [["Ti", "1a", 0, 0, 0], ["Ti", "2g", 0, 0, 0.1999], ["Ti", "2g", 0, 0, 0.4009], ["Zn", "1d", 0.5, 0.5, 0.5], ["Ga", "2h", 0.5, 0.5, 0.1], ["Ga", "2h", 0.5, 0.5, 0.2999]], "relaxed_in": "r²SCAN", "starting_structure": "a calculated one from the Alexandria database"}, "ground_state": {"method": "r²SCAN", "program": "our DFT code", "energy_above_hull_meV_per_atom": 15, "magnetic_order": "antiferromagnetic", "kind_of_order_is_decided_in_this_method": false}, "notes_on_the_results": {"notes": ["The remaining notes are on the crystal's structure and ground state.", "The magnetic order is undecided, since the lowest states are too close to rank with confidence."]}, "run_times": {"this_property": ["Our DFT code, r²SCAN single point with Bader charges, 2 runs (20 atoms, 512 k-points, spin-polarised): 78 to 99 s each on 16 vCPUs (AMD EPYC)."]}}